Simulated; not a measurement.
{"formula": "SrAlSi5O2N7", "space_group": "P1", "property": "dielectric response", "method": {"name": "r²SCAN perturbation theory, at 0 K", "program": "dft", "known_error": "In our tests against measurements, in r²SCAN, electronic permittivities of main-group and closed-shell compounds were typically 4% too high (65 crystals), and static ones under 20 were 4% off (85, mostly measured at room temperature)."}, "notes": ["The indices and the reflectance, at normal incidence, hold well below the gap and above the vibrations, and the polarisability is by Clausius and Mossotti's relation. A single permittivity is a mean over directions, and the single index and the reflectance follow from the mean electronic permittivity. The principal indices are listed lowest first, and the birefringence is their spread.", "Tensors have x along a and y in the plane of a and b, and a Born tensor is that of the atom at its site's listed position, with a row for each direction of the field. An element's sites are numbered in the structure's order.", "The listed frequencies are harmonic, at Γ and transverse, with each degenerate set given once. Stability away from Γ wasn't calculated.", "The static permittivity is for a cell that keeps its shape, so it leaves out any part from a piezoelectric strain.", "The remaining notes are on the crystal's structure and ground state.", "The gap in r²SCAN is typically 20 to 30% too narrow, by our tests."], "structure": {"cell": {"a": 4.897, "b": 6.782, "c": 6.814, "alpha": 74.94, "beta": 69.41, "gamma": 68.91}, "sites": [["Sr", "1a", 0, 0, 0], ["Al", "1a", 0.5637, 0.4952, 0.1316], ["Si", "1a", 0.065, 0.2982, 0.3182], ["Si", "1a", 0.2277, 0.8231, 0.4648], ["Si", "1a", 0.2449, 0.4329, 0.8385], ["Si", "1a", 0.5581, 0.1079, 0.518], ["Si", "1a", 0.7322, 0.624, 0.6439], ["O", "1a", 0.3531, 0.7394, 0.2334], ["O", "1a", 0.8157, 0.4651, 0.4758], ["N", "1a", 0.0548, 0.651, 0.6694], ["N", "1a", 0.3768, 0.193, 0.754], ["N", "1a", 0.4328, 0.2638, 0.3018], ["N", "1a", 0.5072, 0.5268, 0.8728], ["N", "1a", 0.5132, 0.8595, 0.5328], ["N", "1a", 0.958, 0.0652, 0.4276], ["N", "1a", 0.9814, 0.4039, 0.0828]], "relaxed_in": "r²SCAN", "starting_structure": "a calculated one from the Materials Project"}, "values": {"static_permittivity": 12.0, "electronic_permittivity": 3.61, "ionic_permittivity": 8.43, "refractive_index": 1.9, "principal_refractive_indices": [1.875, 1.904, 1.917], "birefringence": 0.042, "reflectance_below_the_gap": 0.096, "electronic_polarisability_Å3_per_formula_unit": 21.7, "static_permittivity_tensor": [[9.77, -2.18, -0.27], [-2.18, 14.4, 3.2], [-0.27, 3.2, 12.0]], "electronic_permittivity_tensor": [[3.66, 0.01, -0.02], [0.01, 3.56, -0.06], [-0.02, -0.06, 3.6]], "born_charges_e": [{"site": "Sr", "mean": 2.56, "tensor": [[2.27, 0.01, -0.09], [0.01, 2.63, 0.01], [-0.09, 0.01, 2.78]]}, {"site": "Al", "mean": 2.7, "tensor": [[2.73, -0.08, 0.03], [-0.1, 2.45, 0.06], [0.01, 0.07, 2.91]]}, {"site": "Si1", "mean": 3.2, "tensor": [[3.39, 0.07, 0.02], [-0.03, 2.92, -0.01], [0.14, -0.16, 3.3]]}, {"site": "Si2", "mean": 3.23, "tensor": [[3.37, 0.01, 0.09], [0.07, 3.42, -0.24], [0.12, -0.21, 2.89]]}, {"site": "Si3", "mean": 3.17, "tensor": [[3.08, 0.16, 0.09], [0.2, 3.14, -0.11], [-0.09, 0.05, 3.29]]}, {"site": "Si4", "mean": 3.21, "tensor": [[3.17, -0.02, -0.07], [0, 3.28, 0.31], [-0.14, 0.14, 3.19]]}, {"site": "Si5", "mean": 3.23, "tensor": [[3.5, -0.12, -0.13], [-0.05, 3.21, -0.16], [-0.07, -0.06, 2.98]]}, {"site": "O1", "mean": -2.06, "tensor": [[-1.4, 0.11, -0.13], [0.15, -2.4, -0.59], [-0.18, -0.59, -2.39]]}, {"site": "O2", "mean": -2.15, "tensor": [[-1.64, 0.05, 0.04], [0.04, -2.56, -1.11], [0.03, -1.03, -2.24]]}, {"site": "N1", "mean": -2.43, "tensor": [[-2.85, 0.02, -0.07], [-0.06, -2.3, 0.81], [-0.03, 0.73, -2.15]]}, {"site": "N2", "mean": -2.44, "tensor": [[-1.81, -0.13, 0.14], [-0.18, -2.76, -0.7], [0.27, -0.64, -2.73]]}, {"site": "N3", "mean": -2.41, "tensor": [[-2.85, 0.15, -0.13], [0.17, -1.91, 0.46], [-0.14, 0.5, -2.46]]}, {"site": "N4", "mean": -2.43, "tensor": [[-2.84, -0.34, -0.01], [-0.38, -1.82, 0.25], [0.08, 0.23, -2.65]]}, {"site": "N5", "mean": -2.45, "tensor": [[-2.8, -0.19, -0.21], [-0.15, -2.88, 0.44], [-0.28, 0.34, -1.68]]}, {"site": "N6", "mean": -2.49, "tensor": [[-2.86, 0.18, 0.32], [0.16, -2.7, 0.41], [0.32, 0.37, -1.92]]}, {"site": "N7", "mean": -2.44, "tensor": [[-2.46, 0.11, 0.12], [0.15, -1.71, 0.16], [0.03, 0.25, -3.13]]}], "infrared_active_frequencies_cm-1": [58, 81, 111, 170, 220, 245, 262, 275, 317, 322, 330, 335, 343, 361, 379, 398, 414, 438, 447, 479, 484, 506, 519, 579, 606, 627, 644, 680, 688, 722, 826, 839, 847, 862, 882, 908, 922, 929, 939, 975, 978, 1000, 1013, 1106, 1137], "permittivity_that_each_adds": [3.49, 1.39, 0.61, 0.03, 0.01, 0.06, 0.02, 0.02, 0.01, 0.03, 0.0, 0.08, 0.06, 0.15, 0.01, 0.16, 0.11, 0.1, 0.19, 0.09, 0.06, 0.05, 0.0, 0.13, 0.03, 0.03, 0.0, 0.01, 0.02, 0.02, 0.17, 0.18, 0.14, 0.18, 0.19, 0.1, 0.04, 0.12, 0.05, 0.15, 0.06, 0.03, 0.03, 0.01, 0.04], "other_optical_frequencies_cm-1": [], "highest_polar_longitudinal_frequency_cm-1": 1193}, "ground_state": {"method": "r²SCAN", "program": "dft", "energy_above_hull_meV_per_atom": 21, "magnetic_order": "none"}, "notes_on_the_results": {"notes": ["Of the 8.43 that the ions add to the mean permittivity, 3.49 comes from the vibration at 58 cm⁻¹ (kinetic energy 75% Sr, 12% N and 11% Si) and 1.39 from that at 81 cm⁻¹ (76% Sr and 10% N). The polar vibrations' mean frequency, weighted by what each adds and taken over inverse squares, is 80 cm⁻¹.", "The lowest optical vibration's kinetic energy is 75% Sr, 12% N and 11% Si, and the highest one's 50% O, 33% N and 16% Si."]}, "run_times": {"this_property": ["r²SCAN DFPT Γ-point phonons, permittivity and Born charges with their ground state (16 atoms, 60 k-points, further k-points of its own for the field's response): 53 s on 16 vCPUs (Intel Xeon)."]}}